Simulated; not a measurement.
{"material": "amorphous Si₃₅Ba₃₃Al₃₂ oxynitride with 24% N", "family": "silicate glasses and oxynitrides", "design": {"base": "Al", "second": "Si", "second_percent": 35, "third": "Ba", "third_percent": 33, "fourth": null, "fourth_percent": 0, "nitrogen": 24}, "nominal_atomic_percent": {"Al": 13.63, "Ba": 14.05, "N": 13.78, "O": 43.63, "Si": 14.9}, "method": "One cell of this glass, which learned potentials quenched from the melt and DFT then relaxed. One cell's values scatter about the glass's. Springs kept the hot anions from pairing. So fast a quench leaves more disorder than a real glass has, and the composition may really crystallise or unmix. VASP then calculated the cells in r²SCAN+rVV10 at one k-point, without spin. A cell counts as relaxed if no force is over 0.15 eV/Å. A learned potential proposes how the ions follow a strain or a field, and directions in which it slides are pinned. That can leave one cell's modulus a fifth too high. The moduli are Voigt's averages, an upper bound. Neighbours are counted within 1.32 times the cation's usual distance to its three nearest anions, and their means are over the cations. The mean bond length averages each kind of bond's median. The formation energy is from the elements' crystals and molecules, whose runs had their own cutoff and k-meshes, with no correction. The electrons' responses are plain r²SCAN's. The spectrum is of independent electrons on a finer mesh, with the empty bands raised by HSE06's shift. Tauc's line is fitted where α is 30,000 to 200,000 per cm, and no gap is given where it ends well below the cells' lowest transitions. The index is at 633 nm, from ε∞ in a finite field, with that spectrum's dispersion.", "check_against_measurements": {"summary": "Against measurements on dense films and bulk glasses of oxides and oxynitrides, this method's mean error, and its root-mean-square error in a change, were: density 1% low and 5% (45 cases); Young's modulus 18% low and 21% (29 cases); index 1% high and 3% (34 cases); dielectric constant κ 3% low and 37% (76 cases); Tauc gap 13% low and 23% (31 cases, and 1 with no value). Over amorphous materials of all sorts, they were 1% high and 2% for 50 bond lengths, and 1% high and 13% for 53 coordination numbers. No formation energy or thermal conductivity was compared.", "properties": {"density": {"bar": "met", "least_change_taken_as_resolved": "12%"}, "Young's modulus": {"bar": "missed, with an error in a change of 21% (23% among films), against a bar of 11% and 64% for predicting no change", "least_change_taken_as_resolved": "26%"}, "refractive index": {"bar": "missed, with an error in a change of 4.1% among films, against a bar of 3.5% and 19% for predicting no change", "least_change_taken_as_resolved": "7%"}, "dielectric constant κ": {"bar": "missed, with an error in a change of 37% (45% among films), against a bar of 15% and 90% for predicting no change", "least_change_taken_as_resolved": "45%"}, "Tauc gap": {"bar": "missed, with an error in a change of 23%, against a bar of 9% and 39% for predicting no change", "least_change_taken_as_resolved": "26%"}, "mean bond length": {"bar": "missed, with an error in a change of 2.7% among films, against a bar of 2% and 22% for predicting no change", "least_change_taken_as_resolved": "4%"}, "mean coordination number": {"bar": "missed, with an error in a change of 13% (15% among films), against a bar of 10% and 69% for predicting no change", "least_change_taken_as_resolved": "17%"}}}, "atoms_in_the_cell": {"Al": 14, "Ba": 14, "N": 14, "O": 44, "Si": 15}, "density_g_per_cm3": 3.908, "youngs_modulus_gpa": 87.589, "mean_coordination": 5.163, "mean_bond_length_angstrom": 2.26, "formation_energy_ev_per_atom": -2.744, "bulk_modulus_gpa": 66.474, "shear_modulus_gpa": 34.204, "failures": [], "structure_from_the_learned_potential": {"cubic_cell_side_angstrom": 11.559, "positions_angstrom": {"Al": [[0.134, 0.231, 6.291], [4.871, 0.212, 11.192], [6.138, 8.775, 8.668], [0.65, 5.943, 2.376], [4.698, 3.987, 5.423], [6.489, 1.403, 5.712], [11.445, 10.775, 8.708], [5.101, 9.328, 11.514], [2.136, 8.454, 3.309], [0.178, 6.677, 5.173], [5.074, 7.253, 2.447], [1.409, 11.343, 1.849], [9.284, 1.739, 4.901], [10.217, 8.951, 6.633]], "Ba": [[4.746, 3.263, 9.151], [0.945, 2.764, 3.526], [6.871, 6.309, 10.964], [8.105, 9.545, 1.111], [8.414, 0.771, 8.785], [11.549, 3.442, 7.478], [11.174, 8.201, 0.045], [7.905, 4.796, 6.751], [2.427, 5.972, 11.017], [0.918, 1.718, 10.653], [2.112, 8.205, 7.825], [6.967, 2.728, 2.351], [6.098, 9.057, 5.368], [3.635, 0.268, 4.113]], "N": [[9.481, 3.913, 2.338], [3.648, 10.449, 11.421], [1.772, 7.445, 4.885], [10.079, 10.225, 9.697], [9.836, 7.926, 8.048], [11.346, 5.425, 3.907], [4.107, 7.213, 6.384], [3.976, 8.041, 3.641], [3.79, 5.211, 4.318], [9.933, 9.995, 3.035], [2.421, 1.306, 1.706], [8.694, 6.529, 1.617], [9.71, 5.116, 8.64], [1.444, 1.328, 5.793]], "O": [[5.344, 4.825, 6.882], [10.568, 0.474, 4.923], [2.021, 8.479, 10.542], [6.256, 10.748, 11.509], [2.021, 4.84, 2.188], [0.05, 10.054, 6.949], [4.1, 5.906, 8.906], [6.408, 6.397, 3.235], [6.089, 2.982, 4.907], [11.448, 6.147, 6.839], [10.564, 8.075, 5.062], [5.157, 10.011, 7.829], [7.625, 3.551, 9.34], [9.945, 3.374, 4.985], [11.069, 0.765, 7.876], [8.931, 9.733, 5.687], [4.131, 3.342, 2.332], [10.167, 2.708, 9.808], [8.644, 8.066, 10.556], [3.491, 0.302, 7.139], [8.168, 8.141, 3.753], [6.023, 0.071, 4.713], [8.179, 1.68, 6.181], [0.987, 10.61, 0.311], [2.272, 2.438, 8.286], [11.432, 0.597, 2.38], [5.412, 8.324, 10.145], [0.378, 6.615, 9.365], [4.989, 1.691, 0.578], [6.285, 7.16, 7.866], [4.319, 5.882, 1.584], [1.256, 7.547, 2.055], [8.926, 1.079, 3.283], [3.678, 2.716, 6.059], [1.537, 10.786, 9.393], [11.205, 5.579, 0.938], [4.783, 0.63, 9.492], [8.635, 5.598, 4.307], [5.736, 8.313, 1.239], [5.972, 1.057, 7.374], [7.688, 9.566, 8.585], [8.984, 4.62, 11.302], [1.923, 10.187, 3.066], [3.033, 3.248, 11.341]], "Si": [[3.533, 2.365, 1.065], [10.698, 6.451, 8.33], [9.435, 9.041, 4.28], [9.884, 4.582, 3.819], [4.883, 6.299, 7.532], [10.226, 0.034, 3.284], [9.073, 8.944, 9.248], [4.858, 0.04, 7.985], [3.582, 4.874, 2.652], [9.618, 5.147, 1.176], [2.141, 10.06, 10.804], [7.996, 6.6, 3.128], [3.416, 6.905, 4.876], [9.159, 3.988, 9.771], [2.653, 1.73, 6.871]]}}, "structure_relaxed_by_dft": {"cubic_cell_side_angstrom": 11.545, "positions_angstrom": {"Al": [[0.147, 0.225, 6.283], [4.881, 0.22, 11.18], [6.136, 8.772, 8.65], [0.654, 5.934, 2.365], [4.69, 3.985, 5.414], [6.484, 1.412, 5.708], [11.438, 10.767, 8.695], [5.103, 9.328, 11.503], [2.129, 8.45, 3.307], [0.181, 6.67, 5.168], [5.067, 7.255, 2.45], [1.392, 11.334, 1.848], [9.279, 1.732, 4.907], [10.211, 8.943, 6.622]], "Ba": [[4.746, 3.263, 9.114], [0.947, 2.759, 3.523], [6.838, 6.292, 10.902], [8.104, 9.495, 1.086], [8.394, 0.775, 8.769], [11.514, 3.443, 7.459], [11.162, 8.189, 0.04], [7.887, 4.793, 6.727], [2.431, 5.948, 11.012], [0.916, 1.726, 10.636], [2.098, 8.18, 7.852], [6.953, 2.689, 2.381], [6.118, 9.047, 5.367], [3.626, 0.228, 4.121]], "N": [[9.5, 3.893, 2.331], [3.653, 10.446, 11.406], [1.771, 7.444, 4.885], [10.072, 10.208, 9.684], [9.829, 7.915, 8.035], [11.346, 5.412, 3.903], [4.095, 7.214, 6.39], [3.966, 8.043, 3.645], [3.781, 5.212, 4.32], [9.935, 9.977, 3.018], [2.417, 1.305, 1.715], [8.65, 6.501, 1.611], [9.674, 5.117, 8.622], [1.448, 1.329, 5.768]], "O": [[5.332, 4.828, 6.866], [10.563, 0.467, 4.915], [2.017, 8.464, 10.542], [6.268, 10.744, 11.499], [2.02, 4.825, 2.17], [0.059, 10.041, 6.943], [4.116, 5.905, 8.913], [6.383, 6.419, 3.283], [6.093, 2.991, 4.904], [11.43, 6.134, 6.831], [10.553, 8.059, 5.052], [5.146, 9.999, 7.812], [7.579, 3.568, 9.311], [9.938, 3.365, 4.981], [11.069, 0.771, 7.864], [8.923, 9.729, 5.676], [4.131, 3.331, 2.347], [10.127, 2.703, 9.769], [8.625, 8.037, 10.521], [3.471, 0.298, 7.138], [8.167, 8.132, 3.748], [6.028, 0.077, 4.7], [8.172, 1.685, 6.188], [0.982, 10.593, 0.314], [2.255, 2.446, 8.277], [11.408, 0.61, 2.365], [5.419, 8.328, 10.133], [0.375, 6.579, 9.364], [4.995, 1.692, 0.594], [6.291, 7.153, 7.855], [4.329, 5.87, 1.589], [1.269, 7.533, 2.043], [8.904, 1.075, 3.287], [3.695, 2.707, 6.068], [1.538, 10.772, 9.388], [11.181, 5.585, 0.931], [4.782, 0.637, 9.484], [8.629, 5.584, 4.296], [5.732, 8.309, 1.241], [5.954, 1.062, 7.358], [7.685, 9.56, 8.551], [8.953, 4.609, 11.284], [1.89, 10.181, 3.075], [3.039, 3.245, 11.333]], "Si": [[3.537, 2.36, 1.075], [10.678, 6.437, 8.323], [9.434, 9.032, 4.269], [9.883, 4.571, 3.81], [4.883, 6.297, 7.524], [10.212, 0.034, 3.278], [9.063, 8.932, 9.228], [4.845, 0.043, 7.977], [3.58, 4.867, 2.658], [9.595, 5.131, 1.171], [2.147, 10.05, 10.8], [7.971, 6.59, 3.13], [3.411, 6.909, 4.878], [9.121, 3.99, 9.748], [2.645, 1.731, 6.862]]}}, "run_times": ["melt and quench on the learned potential PET-MAD-S 1.6 (with VASP's single points, to correct its pressure), 6 runs (99 to 103 atoms): 4,812 to 11,141 s each on 4 vCPUs (AMD EPYC, Intel Xeon).", "r²SCAN+rVV10 relaxation in VASP, 6 runs (99 to 103 atoms): 323 to 1,337 s each on 16 vCPUs (AMD EPYC, Intel Xeon).", "r²SCAN response to a field in VASP, 4 runs (101 to 103 atoms): 905 to 2,277 s each on 16 vCPUs (AMD EPYC, Intel Xeon).", "r²SCAN+rVV10 force constants in VASP, 4 runs (101 to 103 atoms): 517 to 973 s each on 16 vCPUs (AMD EPYC).", "r²SCAN+rVV10 elastic constants in VASP, 6 runs (99 to 103 atoms): 1,105 to 1,644 s each on 16 vCPUs (AMD EPYC, Intel Xeon).", "HSE06 levels in VASP, 4 runs (101 to 103 atoms): 195 to 459 s each on 16 vCPUs (AMD EPYC, Intel Xeon).", "r²SCAN optical spectrum in VASP, 4 runs (101 to 103 atoms): 548 to 1,045 s each on 16 vCPUs (AMD EPYC, Intel Xeon)."]}